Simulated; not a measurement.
{"formula": "Mg2CrTi3S8", "space_group": "R-3m", "property": "magnetic moments under pressure", "method": {"name": "r²SCAN, from cells of slightly less and more volume with the shape and atoms relaxed, at 0 K", "program": "dft", "known_error": "In our tests of r²SCAN on three strongly magnetic metals, the net moment's fall with pressure was within 12% of the measured one in two of them, but three times too small in YFe₂, and in 29 crystals whose d ln m/d ln V was 1 or more, another meta-GGA found no magnetic order in half, and typically differed by a factor of two in the rest."}, "notes": ["The remaining notes are on the crystal's structure and ground state.", "Without a U, r²SCAN can turn an insulating sulfide or selenide with moments into a metal, as r²SCAN did GaV₄S₈ in our tests, though most such metals had no gap in HSE06 either.", "r²SCAN can give a metal moments that are too large, or that the real one lacks, and can choose the wrong order."], "caution": "The crystal's structure or ground state is in some doubt; see the notes after the results.", "values": {"log_moment_slope_with_log_volume": 0.32, "hydrostatic_bulk_modulus_GPa": 82.5}, "structure": {"cell": {"a": 7.257, "c": 18.107}, "sites": [["Mg", "6c", 0, 0, 0.3747], ["Cr", "3a", 0, 0, 0], ["Ti", "9d", 0.5, 0, 0.5], ["S", "6c", 0, 0, 0.2412], ["S", "18h", 0.1518, 0.8482, 0.0853]], "relaxed_in": "r²SCAN", "starting_structure": "a calculated one from the Materials Project"}, "ground_state": {"method": "r²SCAN", "program": "dft", "energy_above_hull_meV_per_atom": 61, "magnetic_order": "ferromagnetic", "kind_of_order_is_decided_in_this_method": false}, "notes_on_the_results": {"notes": ["With 2% less and more volume (steps of 0.02 in ln V), and the shape and atoms relaxed, in the same magnetic order, the pressure changes by +1.73 and −1.57 GPa, which is a bulk modulus of 82.5 GPa. Each 1% of volume changes a by 0.36% and c by 0.29%.", "The integral of the spin density's size, which is 0.50 μB per atom, changes by −0.64% when squeezed and by +0.65% when stretched, so d ln m/d ln V is 0.32. The net moment doesn't change.", "The remaining notes are on the crystal's structure and ground state.", "The magnetic order is undecided, since the lowest states are too close to rank with confidence."]}, "run_times": {"this_property": ["r²SCAN relaxation in a fixed cell, 5 runs (14 atoms, 7×7×7 k-mesh, spin-polarised): from 16 s (1 step) to 33 s (4 steps) on 16 vCPUs (AMD EPYC), summing to 2.0 min."]}}